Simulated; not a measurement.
{"material": "PbHf₀.₇₅Ge₀.₂₅O₃/SrZrO₃ on SrZrO₃(001)", "family": "junctions of perovskite oxides", "design": {"substrate": "SrZrO3", "face": "001", "first": "PbHf0.75Ge0.25O3", "second": "SrZrO3"}, "junction": "PbHf₀.₇₅Ge₀.₂₅O₃/SrZrO₃ on SrZrO₃(001)", "structure": "perovskite", "substrate": "SrZrO₃", "face": "(001)", "method": {"program": "dft", "version": "0.2.0 for most permittivities and relaxations of superlattices", "settings": "PAW at 520 eV. Each layer is relaxed in r²SCAN as a strained bulk crystal. Its band edges are those of a dielectric-dependent hybrid, which is PBE0 with its share of exact exchange set once to the inverse of the layer's electronic permittivity in r²SCAN. r²SCAN adds the shifts from a finer k-mesh and from spin–orbit coupling. The potentials at the atoms of an r²SCAN superlattice line up the two layers, whose middles are held while the interfaces relax, and the barriers are the mean of its two interfaces'."}, "check_against_measurements": {"summary": "The barrier for holes was compared with five measured junctions (Schafranek et al., 2011; Treske et al., 2015; Baniecki et al., 2017; Kim et al., 2019; Hoffmann et al., 2026), which are too few for a verdict. Two of the five are photoemission values that their authors think 0.3 and 0.4 eV too small, and two more junctions were left out since laboratories disagree. Its mean error was 0.58 eV in a value, more than the measured values' mean size of 0.34 eV, and 0.43 eV in a change between two junctions, which beats predicting no change (0.73 eV) only through one of the five. Two barriers calculated as 1.1 eV were measured as 0.16 and 0.30 eV, and one calculated as −0.54 eV as 0.15 eV. HSE06, which hadn't been chosen beforehand, did better on the same five, with 0.37 eV in a value and 0.16 eV in a change. The barrier for electrons did worse than predicting no change, with a mean error of 1.2 eV on six junctions, whose values were derived from valence offsets and gaps, or from tunnelling fits that their authors call underestimates (Kim et al., 2017 and 2019; Cho et al., 2021). Alloys and the gaps are unchecked.", "properties": {"barrier for holes": {"bar": "missed, with too few cases, an error in a change of 0.43 eV, against a bar of 0.35 and 0.73 for predicting no change, and an error in a value of 0.58 eV, against a bar of 0.17", "least_change_taken_as_resolved": "0.75 eV"}}, "failed": {"barrier for electrons": "an error in a change of 0.83 eV, against a bar of 0.13 and 0.27 for predicting no change"}}, "warnings": "An alloy is one small ordered cell, the interfaces are undoped, and the atoms don't vibrate. Whether a layer could be grown, or would relax its strain, separate or take another structure, is untested. Each bulk layer keeps a centre of inversion, so a ferroelectric is calculated unpolarised. The superlattice's free planes can polarise. In five junctions with a titanate, barring their moves in the plane changed the r²SCAN line-up by up to 0.05 eV. Relaxed in the DFT code's r²SCAN, eleven alloys' lattice constants lay from 0.1% below to 0.8% above the interpolated ones, so an alloy's strains can be out by that much. Two B cations in equal amounts are in rock-salt order, whose gap may be far from a random alloy's. The layers share an AO plane at one interface and a BO₂ plane at the other, and the barriers are the mean of the two. Those planes leave no charge even where the cations' valences differ, so any electron gas is left out.", "definitions": "The barrier for electrons is the second layer's conduction edge less the first's, and that for holes is the first's valence edge less the second's. Of the four methods, the last is the result, and the only one that the check against measurements speaks of. The substrate only sets the lattice in the plane. Strain is positive under tension, against a lattice that in an alloy is interpolated linearly between calculated ones.", "barriers_from_the_first_layer_into_the_second_eV": {"r²SCAN": {"electrons": 0.594, "holes": 0.631}, "HSE06": {"electrons": 0.766, "holes": 0.902}, "dielectric-dependent hybrid": {"electrons": 0.946, "holes": 1.209}, "that hybrid with spin–orbit coupling": {"electrons": 1.322, "holes": 1.196}}, "calculated_alignment": "straddling (type I)", "layers": [{"material": "PbHf₀.₇₅Ge₀.₂₅O₃", "is_an_ordered_model_of_an_alloy": true, "strains_along_the_cell_vectors_in_the_plane_percent": [1.64, 1.64], "principal_strains_in_the_plane_percent": [1.64, 1.64], "strain_along_the_growth_percent": -0.8, "mean_bonds_A": {"Hf–O": 2.091, "Ge–O": 1.957}, "mean_B_O_B_angles_degrees": {"in the plane": 165.0, "across the plane": 164.1}, "electronic_permittivity_r2scan": 5.77, "share_of_exact_exchange": 0.173, "orbitals_of_the_edges_r2scan": {"valence": {"O 2p": 0.759, "Pb 6s": 0.229, "Pb 6p": 0.005}, "conduction": {"O 2s": 0.162, "O 2p": 0.062, "Hf 5s": 0.007, "Hf 6s": 0.007, "Hf 5d": 0.041, "Pb 6p": 0.719}}, "gap_eV": {"r²SCAN": 3.058, "HSE06": 3.634, "dielectric-dependent hybrid": 3.776, "that hybrid with spin–orbit coupling": 3.407}, "structure_before_relaxing_A": {"symbols": ["O", "O", "O", "O", "O", "O", "O", "O", "O", "O", "O", "O", "Hf", "Hf", "Hf", "Ge", "Pb", "Pb", "Pb", "Pb"], "cell": [[5.812, 0.0, 0.0], [0.0, 5.812, 0.0], [0.0, 0.0, 8.008267]], "positions": [[1.3077, 1.5983, -0.200194], [4.2137, 1.3077, 0.200194], [1.5983, 4.5043, -0.200194], [4.5043, 4.2137, 0.200194], [0.290619, 0.0, 2.002067], [2.615381, 2.906, 2.002067], [1.3077, 1.5983, 4.204327], [4.2137, 1.3077, 3.80394], [1.5983, 4.5043, 4.204327], [4.5043, 4.2137, 3.80394], [-0.290619, 0.0, 6.006201], [3.196619, 2.906, 6.006201], [0.0, 0.0, 0.0], [2.906, 2.906, 0.0], [0.0, 0.0, 4.004134], [2.906, 2.906, 4.004134], [2.906, 0.0, 2.002067], [0.0, 2.906, 2.002067], [2.906, 0.0, 6.006201], [0.0, 2.906, 6.006201]]}, "structure_after_relaxing_A": {"symbols": ["O", "O", "O", "O", "O", "O", "O", "O", "O", "O", "O", "O", "Hf", "Hf", "Hf", "Ge", "Pb", "Pb", "Pb", "Pb"], "cell": [[5.812, 0.0, 0.0], [0.0, 5.812, 0.0], [0.029976, -0.056341, 8.022618]], "positions": [[1.31012, 1.579572, 7.795231], [4.184383, 1.285795, 0.222698], [1.657592, 4.469865, 7.79992], [4.531856, 4.176087, 0.227387], [0.312021, -0.004138, 2.018229], [2.67465, 2.805764, 2.124868], [1.521791, 1.481861, 4.232646], [4.312595, 1.483459, 3.818355], [1.529381, 4.272201, 4.204263], [4.320185, 4.273798, 3.789971], [5.529954, -0.052202, 6.004388], [3.167326, 2.949895, 5.89775], [0.0, -0.0, -0.0], [2.906, 2.906, -0.0], [0.014988, -0.02817, 4.011309], [2.920988, 2.87783, 4.011309], [2.919459, 0.133568, 2.082237], [-0.107374, 2.932319, 2.072036], [2.922517, -0.189908, 5.940381], [0.13735, 2.82334, 5.950582]]}}, {"material": "SrZrO₃", "is_an_ordered_model_of_an_alloy": false, "strains_along_the_cell_vectors_in_the_plane_percent": [0.0, 0.0], "principal_strains_in_the_plane_percent": [0.0, 0.0], "strain_along_the_growth_percent": -0.1, "mean_bonds_A": {"Zr–O": 2.1}, "mean_B_O_B_angles_degrees": {"in the plane": 156.2, "across the plane": 155.5}, "electronic_permittivity_r2scan": 4.25, "share_of_exact_exchange": 0.236, "orbitals_of_the_edges_r2scan": {"valence": {"O 2p": 0.979, "Sr 5s": 0.009}, "conduction": {"O 2p": 0.024, "Zr 4d": 0.976}}, "gap_eV": {"r²SCAN": 4.283, "HSE06": 5.302, "dielectric-dependent hybrid": 5.932, "that hybrid with spin–orbit coupling": 5.925}, "structure_before_relaxing_A": {"symbols": ["O", "O", "O", "O", "O", "O", "O", "O", "O", "O", "O", "O", "Zr", "Zr", "Zr", "Zr", "Sr", "Sr", "Sr", "Sr"], "cell": [[5.812, 0.0, 0.0], [0.0, 5.812, 0.0], [0.0, 0.0, 8.22]], "positions": [[1.3077, 1.5983, -0.205485], [4.2137, 1.3077, 0.205485], [1.5983, 4.5043, -0.205485], [4.5043, 4.2137, 0.205485], [0.290621, 0.0, 2.055], [2.615379, 2.906, 2.055], [1.3077, 1.5983, 4.315485], [4.2137, 1.3077, 3.904515], [1.5983, 4.5043, 4.315485], [4.5043, 4.2137, 3.904515], [-0.290621, 0.0, 6.165], [3.196621, 2.906, 6.165], [0.0, 0.0, 0.0], [2.906, 2.906, 0.0], [0.0, 0.0, 4.11], [2.906, 2.906, 4.11], [2.906, 0.0, 2.055], [0.0, 2.906, 2.055], [2.906, 0.0, 6.165], [0.0, 2.906, 6.165]]}, "structure_after_relaxing_A": {"symbols": ["O", "O", "O", "O", "O", "O", "O", "O", "O", "O", "O", "O", "Zr", "Zr", "Zr", "Zr", "Sr", "Sr", "Sr", "Sr"], "cell": [[5.812, 0.0, 0.0], [0.0, 5.812, 0.0], [0.0, 0.0, 8.211578]], "positions": [[1.249176, 1.657868, 7.889033], [4.155176, 1.248132, 0.322545], [1.656824, 4.563868, 7.889033], [4.562824, 4.154132, 0.322545], [0.433001, 0.10454, 2.052894], [2.472999, 3.01054, 2.052894], [1.249176, 1.657868, 4.428333], [4.155176, 1.248132, 3.783244], [1.656824, 4.563868, 4.428333], [4.562824, 4.154132, 3.783244], [5.378999, -0.10454, 6.158683], [3.339001, 2.80146, 6.158683], [0.0, 0.0, 0.0], [2.906, 2.906, 0.0], [0.0, 0.0, 4.105789], [2.906, 2.906, 4.105789], [2.941757, -0.168638, 2.052894], [-0.035757, 2.737362, 2.052894], [2.870243, 0.168638, 6.158683], [0.035757, 3.074638, 6.158683]]}}], "superlattice": {"thicknesses_A": {"PbHf₀.₇₅Ge₀.₂₅O₃": 22.1, "SrZrO₃": 26.7}, "atoms_held": [1, 3, 6, 8, 11, 14, 17, 20, 23, 26, 29, 31, 34, 36, 39, 42, 45, 48, 51, 53, 56, 59, 63, 66, 70, 73, 76, 79, 82, 85, 89, 92, 95, 98, 102, 105, 108, 111, 115, 118], "structure_before_relaxing_A": {"symbols": ["O", "O", "O", "O", "O", "O", "O", "O", "O", "O", "O", "O", "O", "O", "O", "O", "O", "O", "O", "O", "O", "O", "O", "O", "O", "O", "O", "O", "O", "O", "O", "O", "O", "Hf", "Hf", "Hf", "Hf", "Hf", "Hf", "Hf", "Hf", "Ge", "Ge", "Ge", "Pb", "Pb", "Pb", "Pb", "Pb", "Pb", "Pb", "Pb", "Pb", "Pb", "Pb", "O", "O", "O", "O", "O", "O", "O", "O", "O", "O", "O", "O", "O", "O", "O", "O", "O", "O", "O", "O", "O", "O", "O", "O", "O", "O", "O", "O", "O", "O", "O", "O", "O", "O", "O", "O", "O", "O", "O", "Zr", "Zr", "Zr", "Zr", "Zr", "Zr", "Zr", "Zr", "Zr", "Zr", "Zr", "Zr", "Zr", "Sr", "Sr", "Sr", "Sr", "Sr", "Sr", "Sr", "Sr", "Sr", "Sr", "Sr", "Sr", "Sr"], "cell": [[5.812, 0.0, 0.0], [0.0, 5.812, 0.0], [0.082434, -0.154938, 48.749828]], "positions": [[1.362578, 1.480975, 48.522441], [1.31012, 1.579572, 7.795231], [1.340096, 1.523231, 15.817849], [4.214359, 1.229454, 8.245316], [4.244335, 1.173113, 16.267934], [1.71005, 4.371268, 48.52713], [1.657592, 4.469865, 7.79992], [1.687568, 4.413524, 15.822538], [4.561832, 4.119746, 8.250005], [4.591808, 4.063405, 16.272623], [0.312021, -0.004138, 2.018229], [0.341997, 5.751521, 10.040847], [0.371973, 5.69518, 18.063465], [2.67465, 2.805764, 2.124868], [2.704626, 2.749423, 10.147486], [2.734602, 2.693082, 18.170104], [1.521791, 1.481861, 4.232646], [1.551767, 1.42552, 12.255264], [1.581743, 1.369179, 20.277882], [4.312595, 1.483459, 3.818355], [4.342571, 1.427118, 11.840973], [4.372547, 1.370777, 19.863591], [1.529381, 4.272201, 4.204263], [1.559357, 4.21586, 12.226881], [1.589333, 4.159519, 20.249499], [4.320185, 4.273798, 3.789971], [4.350161, 4.217457, 11.812589], [4.380137, 4.161116, 19.835207], [5.529954, 5.759798, 6.004388], [5.55993, 5.703457, 14.027006], [3.167326, 2.949895, 5.89775], [3.197302, 2.893554, 13.920368], [3.227278, 2.837213, 21.942986], [0.0, -0.0, 0.0], [0.029976, 5.755659, 8.022618], [0.059952, 5.699318, 16.045236], [2.935976, 2.849659, 8.022618], [2.965952, 2.793318, 16.045236], [0.014988, 5.78383, 4.011309], [0.044964, 5.727489, 12.033927], [0.07494, 5.671148, 20.056545], [2.920988, 2.87783, 4.011309], [2.950964, 2.821489, 12.033927], [2.98094, 2.765148, 20.056545], [2.919459, 0.133568, 2.082237], [2.949435, 0.077227, 10.104855], [2.979411, 0.020886, 18.127473], [5.704626, 2.932319, 2.072036], [5.734602, 2.875978, 10.094654], [5.764578, 2.819637, 18.117272], [2.922517, 5.622092, 5.940381], [2.952493, 5.565751, 13.962999], [0.13735, 2.82334, 5.950582], [0.167326, 2.766999, 13.9732], [0.197302, 2.710658, 21.995818], [1.33161, 1.50293, 23.792549], [1.33161, 1.50293, 32.004127], [1.33161, 1.50293, 40.215705], [4.23761, 1.093194, 24.437639], [4.23761, 1.093194, 32.649217], [4.23761, 1.093194, 40.860795], [4.155176, 1.248132, 0.322545], [1.739258, 4.40893, 23.792549], [1.739258, 4.40893, 32.004127], [1.739258, 4.40893, 40.215705], [4.645258, 3.999194, 24.437639], [4.645258, 3.999194, 32.649217], [4.645258, 3.999194, 40.860795], [4.562824, 4.154132, 0.322545], [0.515435, -0.050398, 26.167988], [0.515435, -0.050398, 34.379566], [0.515435, -0.050398, 42.591144], [2.555433, 2.855602, 26.167988], [2.555433, 2.855602, 34.379566], [2.555433, 2.855602, 42.591144], [1.33161, 1.50293, 28.543427], [1.33161, 1.50293, 36.755005], [1.33161, 1.50293, 44.966583], [4.23761, 1.093194, 27.898338], [4.23761, 1.093194, 36.109916], [4.23761, 1.093194, 44.321494], [1.739258, 4.40893, 28.543427], [1.739258, 4.40893, 36.755005], [1.739258, 4.40893, 44.966583], [4.645258, 3.999194, 27.898338], [4.645258, 3.999194, 36.109916], [4.645258, 3.999194, 44.321494], [5.461433, 5.552522, 22.062199], [5.461433, 5.552522, 30.273777], [5.461433, 5.552522, 38.485355], [5.461433, 5.552522, 46.696933], [3.421435, 2.646522, 30.273777], [3.421435, 2.646522, 38.485355], [3.421435, 2.646522, 46.696933], [0.082434, 5.657062, 24.115094], [0.082434, 5.657062, 32.326672], [0.082434, 5.657062, 40.53825], [2.988434, 2.751062, 24.115094], [2.988434, 2.751062, 32.326672], [2.988434, 2.751062, 40.53825], [2.906, 2.906, 0.0], [0.082434, 5.657062, 28.220883], [0.082434, 5.657062, 36.432461], [0.082434, 5.657062, 44.644039], [2.988434, 2.751062, 28.220883], [2.988434, 2.751062, 36.432461], [2.988434, 2.751062, 44.644039], [3.024191, 5.488424, 26.167988], [3.024191, 5.488424, 34.379566], [3.024191, 5.488424, 42.591144], [0.046677, 2.582424, 26.167988], [5.858677, 2.582424, 34.379566], [5.858677, 2.582424, 42.591144], [2.952677, 0.0137, 22.062199], [2.952677, 0.0137, 30.273777], [2.952677, 0.0137, 38.485355], [2.952677, 0.0137, 46.696933], [0.118191, 2.9197, 30.273777], [0.118191, 2.9197, 38.485355], [0.118191, 2.9197, 46.696933]]}, "structure_after_relaxing_A": {"symbols": ["O", "O", "O", "O", "O", "O", "O", "O", "O", "O", "O", "O", "O", "O", "O", "O", "O", "O", "O", "O", "O", "O", "O", "O", "O", "O", "O", "O", "O", "O", "O", "O", "O", "Hf", "Hf", "Hf", "Hf", "Hf", "Hf", "Hf", "Hf", "Ge", "Ge", "Ge", "Pb", "Pb", "Pb", "Pb", "Pb", "Pb", "Pb", "Pb", "Pb", "Pb", "Pb", "O", "O", "O", "O", "O", "O", "O", "O", "O", "O", "O", "O", "O", "O", "O", "O", "O", "O", "O", "O", "O", "O", "O", "O", "O", "O", "O", "O", "O", "O", "O", "O", "O", "O", "O", "O", "O", "O", "O", "Zr", "Zr", "Zr", "Zr", "Zr", "Zr", "Zr", "Zr", "Zr", "Zr", "Zr", "Zr", "Zr", "Sr", "Sr", "Sr", "Sr", "Sr", "Sr", "Sr", "Sr", "Sr", "Sr", "Sr", "Sr", "Sr"], "cell": [[5.812, 0.0, 0.0], [0.0, 5.812, 0.0], [0.082434, -0.154938, 48.749828]], "positions": [[1.383461, 1.405131, 48.428655], [1.31012, 1.579572, 7.795231], [1.362751, 1.488778, 15.836532], [4.214359, 1.229454, 8.245316], [4.231926, 1.158808, 16.253344], [1.675117, 4.318393, 48.387857], [1.657592, 4.469865, 7.79992], [1.65086, 4.376234, 15.802372], [4.561832, 4.119746, 8.250005], [4.586069, 4.054552, 16.237414], [0.221699, -0.22168, 2.003138], [0.341997, 5.751521, 10.040847], [0.285909, 5.519416, 18.086197], [2.748324, 2.744692, 2.160709], [2.704626, 2.749423, 10.147486], [2.781179, 2.670575, 18.190043], [1.546973, 1.427937, 4.196136], [1.551767, 1.42552, 12.255264], [1.593486, 1.34951, 20.274317], [4.30374, 1.355325, 3.859952], [4.342571, 1.427118, 11.840973], [4.342464, 1.28803, 19.925544], [1.544433, 4.220331, 4.229174], [1.559357, 4.21586, 12.226881], [1.607121, 4.165574, 20.302997], [4.365512, 4.154096, 3.839569], [4.350161, 4.217457, 11.812589], [4.397517, 4.105734, 19.88364], [5.532242, 5.603693, 5.994394], [5.55993, 5.703457, 14.027006], [3.184846, 2.759541, 5.909174], [3.197302, 2.893554, 13.920368], [3.245137, 2.737357, 21.945387], [0.001018, 0.015576, -0.055696], [0.029976, 5.755659, 8.022618], [0.063183, 5.721314, 16.045681], [2.935976, 2.849659, 8.022618], [2.964481, 2.804857, 16.037654], [0.071887, 5.850903, 4.008967], [0.044964, 5.727489, 12.033927], [0.109461, 5.776244, 20.088053], [2.920744, 2.927326, 4.038591], [2.950964, 2.821489, 12.033927], [2.973367, 2.835512, 20.082265], [2.995333, 0.250739, 2.106519], [2.949435, 0.077227, 10.104855], [3.026475, 0.142245, 18.151859], [5.672479, 3.112041, 2.086301], [5.734602, 2.875978, 10.094654], [5.740402, 3.026171, 18.134049], [2.956934, 5.945718, 5.959184], [2.952493, 5.565751, 13.962999], [0.078478, 3.05716, 5.961506], [0.167326, 2.766999, 13.9732], [0.127438, 2.952333, 21.988768], [1.321205, 1.529713, 23.846938], [1.33161, 1.50293, 32.004127], [1.32989, 1.499562, 40.214445], [4.225477, 1.087541, 24.340965], [4.23761, 1.093194, 32.649217], [4.2345, 1.086847, 40.859804], [4.139277, 1.18538, 0.193046], [1.797468, 4.470505, 23.847076], [1.739258, 4.40893, 32.004127], [1.738722, 4.405408, 40.214494], [4.649996, 4.006362, 24.421802], [4.645258, 3.999194, 32.649217], [4.645342, 3.993259, 40.860148], [4.587297, 4.088788, 0.16363], [0.497565, -0.042518, 26.165871], [0.515435, -0.050398, 34.379566], [0.51129, -0.058851, 42.587196], [2.589708, 2.843838, 26.132714], [2.555433, 2.855602, 34.379566], [2.556024, 2.846902, 42.591686], [1.32951, 1.509958, 28.527867], [1.33161, 1.50293, 36.755005], [1.319685, 1.498124, 44.952892], [4.231914, 1.086773, 27.893136], [4.23761, 1.093194, 36.109916], [4.230966, 1.079791, 44.330917], [1.743217, 4.411636, 28.518296], [1.739258, 4.40893, 36.755005], [1.745386, 4.406472, 44.952407], [4.654863, 3.995076, 27.892602], [4.645258, 3.999194, 36.109916], [4.646322, 3.981347, 44.332456], [5.555885, 5.507469, 22.06968], [5.465219, 5.555109, 30.270642], [5.461433, 5.552522, 38.485355], [5.475278, 5.543958, 46.684488], [3.416556, 2.650041, 30.264422], [3.421435, 2.646522, 38.485355], [3.380633, 2.630392, 46.709605], [0.107627, 5.658574, 24.129029], [0.082434, 5.657062, 32.326672], [0.080568, 5.653083, 40.535931], [2.990614, 2.754191, 24.067223], [2.988434, 2.751062, 32.326672], [2.987323, 2.747028, 40.538934], [2.888642, 2.936215, -0.001639], [0.079921, 5.660277, 28.220603], [0.082434, 5.657062, 36.432461], [0.084683, 5.643204, 44.634825], [2.99479, 2.751994, 28.202037], [2.988434, 2.751062, 36.432461], [2.979011, 2.73884, 44.645963], [3.026407, 5.491916, 26.130824], [3.024191, 5.488424, 34.379566], [3.021494, 5.480386, 42.594958], [0.065174, 2.592738, 26.144547], [5.858677, 2.582424, 34.379566], [5.856182, 2.57414, 42.595037], [3.018031, -0.043948, 22.006142], [2.951605, 0.014466, 30.263369], [2.952677, 0.0137, 38.485355], [2.959726, 0.001296, 46.708252], [0.119893, 2.91911, 30.265723], [0.118191, 2.9197, 38.485355], [0.097678, 2.89527, 46.70858]]}}, "run_times": ["r²SCAN relaxation of a strained layer in the DFT code, 4 runs (20 atoms): 45 to 146 s each on 16 vCPUs (AMD EPYC, Intel Xeon).", "r²SCAN bands and permittivity of a strained layer in the DFT code, 2 runs (20 atoms): 98 to 204 s each on 16 vCPUs (AMD EPYC, Intel Xeon).", "r²SCAN, HSE06, dielectric-dependent hybrid and spin–orbit levels of a strained layer in the DFT code, 2 runs (20 atoms): 235 to 797 s each on 16 vCPUs (Intel Xeon).", "r²SCAN relaxation of the superlattice (120 atoms): 323 s on 16 vCPUs (AMD EPYC)."]}